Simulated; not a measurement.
{"formula": "YNi4As2", "space_group": "R-3m", "property": "Bader charges", "method": {"name": "r²SCAN, with Bader's analysis of the density", "program": "our DFT code", "known_error": "In our tests on over 100 crystals, our DFT code's and VASP's mean charges of an element differed by 0.01 e in the median, and by about 0.3 e at most, in perchlorates, where our DFT code's match a calculation with all the electrons."}, "notes": ["Sites are numbered by element in the order of the structure's list, and are given only where an element's atoms differ by 0.05 e or more.", "A Bader charge is not an oxidation state: in a salt it's usually smaller, and in an alloy it also counts how the atoms share the space.", "Our own script averages the atoms' charges, and gives any maximum of the density on a bond between two like atoms of a non-metal or metalloid to those atoms.", "Electrons between the atoms, as in an electride, count as an atom's unless the density has a maximum there."], "values": {"mean_charges_e": {"Y": 1.73, "Ni": -0.04, "As": -0.79}, "charges_of_unlike_sites_e": {"Ni1": 0.03, "Ni2": -0.11}, "mean_basin_volumes_Å3": {"Y": 15.0, "Ni": 11.7, "As": 19.0}}, "structure": {"cell": {"a": 3.975, "c": 21.864}, "sites": [["Y", "3a", 0, 0, 0], ["Ni", "6c", 0, 0, 0.1426], ["Ni", "6c", 0, 0, 0.4375], ["As", "6c", 0, 0, 0.2494]], "relaxed_in": "r²SCAN", "starting_structure": "a calculated one from the Alexandria database"}, "ground_state": {"method": "r²SCAN", "program": "our DFT code", "energy_above_hull_meV_per_atom": 65, "magnetic_order": "none"}, "notes_on_the_results": {"notes": ["The remaining notes are on the crystal's structure and ground state.", "Another structure of this formula, one from the Materials Project in space group P4_2/mnm, lies 56 meV per atom below the crystal."]}, "run_times": {"this_property": ["Our DFT code, r²SCAN single point with Bader charges (7 atoms, 1,323 k-points): 54 s on 4 vCPUs (Intel Xeon)."]}}